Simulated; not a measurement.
{"formula": "Rb8HBr3Cl4", "space_group": "R-3m", "property": "Bader charges", "method": {"name": "r²SCAN+rVV10, with Bader's analysis of the density", "program": "our DFT code", "known_error": "In our tests on over 100 crystals, our DFT code's and VASP's mean charges of an element differed by 0.01 e in the median, and by about 0.3 e at most, in perchlorates, where our DFT code's match a calculation with all the electrons."}, "notes": ["A Bader charge is not an oxidation state: in a salt it's usually smaller, and in an alloy it also counts how the atoms share the space.", "Our own script averages the atoms' charges, and gives any maximum of the density on a bond between two like atoms of a non-metal or metalloid to those atoms.", "The remaining notes are on the crystal's structure and ground state.", "The gap in r²SCAN+rVV10 is typically 20 to 30% too narrow, by our tests."], "values": {"mean_charges_e": {"Rb": 0.84, "H": -0.79, "Br": -0.83, "Cl": -0.86}, "mean_basin_volumes_Å3": {"Rb": 29.9, "H": 29.1, "Br": 47.2, "Cl": 40.5}}, "structure": {"cell": {"a": 9.377, "c": 22.948}, "sites": [["Rb", "6c", 0, 0, 0.2458], ["Rb", "18h", 0.1608, 0.8392, 0.0844], ["H", "3a", 0, 0, 0], ["Br", "9e", 0.5, 0, 0], ["Cl", "3b", 0, 0, 0.5], ["Cl", "9d", 0.5, 0, 0.5]], "relaxed_in": "r²SCAN+rVV10", "starting_structure": "a calculated one from the Alexandria database"}, "ground_state": {"method": "r²SCAN+rVV10", "program": "our DFT code", "energy_above_hull_meV_per_atom": 19, "magnetic_order": "none"}, "run_times": {"this_property": ["Our DFT code, r²SCAN+rVV10 single point with Bader charges (16 atoms, 4×4×4 k-mesh): 50 s on 4 vCPUs (Intel Xeon)."]}}